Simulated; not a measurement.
{"step": "Al(CH3)ClI* → Al(CH3)Cl* + I*", "face": "Al₃Sc(111)", "about": "Part of a network of reactions for the thermal atomic layer deposition of Al3Sc on itself. The slab was cut from the crystal at rev-vdW-DF2's lattice (a = 4.094 Å), and is 7.3 Å thick, with its lowest 50% of atoms held and Al and Sc outermost. In rev-vdW-DF2 it had the lowest surface energy of 9 endings of 5 low-index faces that aren't polar, each in its smallest cell, at chemical potentials midway between those of the film's equilibria with its two neighbouring solids. In rev-vdW-DF2's tests of this slab with Cl, CO and an adatom, a finer k-mesh than the energies' moved an energy of adsorption by up to 0.03 eV (2.3%), a wider cell (where the site was the same) by 0.04 eV (2.8%), and more held layers by 0.11 eV (7.6%), where the percentages are of those energies' mean size.", "method": "Plane-wave PAW DFT in our DFT code. rev-vdW-DF2 made the structures and vibrations, from starts that learned potentials proposed, and r²SCAN+rVV10, optB88-vdW and RPBE are single points on those structures. optB88-vdW is close kin to rev-vdW-DF2, so their agreement shows little, and RPBE has no dispersion, so it binds large fragments too weakly. A star marks what is adsorbed. Each fragment is alone in its cell on a clean face, where a film that grows is crowded and rough. Energies are electronic, with no zero-point energy unless they say so. The slab is Al48Sc16, with its lowest 32 atoms held, in a cell of 1.16 nm² by 25 Å, with a dipole correction. Its k-mesh is 2×2 shifted for structures and 3×3 shifted for energies, which are extrapolated from a Gaussian smearing of 0.2 eV. Each energy had a search for lower electronic states. rev-vdW-DF2's also tested for a magnet, and the other methods have spin only where it found one. Wavenumbers are with the slab held still, so by the reduced mass the stretch of a bond to one of its atoms is too low, by up to about half where that atom is much the lighter. Reactants and products are each at their lowest found, and apart, from runs that aren't among those timed here. Free molecules and solids were relaxed in rev-vdW-DF2 too, in cells and meshes of their own, and each method has one cutoff for them and the slab. Atoms count as bonded within 1.22 times the sum of their covalent radii plus 0.1 Å, and hollows of different stacking aren't told apart.", "search": "The learned potential PET-MAD began 18 scans and 40 guesses with the bonds half made, and refined the lowest, which it also tried at 24 other places. Another learned potential climbed from 32 copies of the lowest tops. DFT tried 4 of the lowest paths, and a lower one may exist. Moves between sites and conformers are taken to be faster than the step. One calculator jumped between all these structures, which is the likely cause of any warning on its trajectory's energy.", "known_errors": ["Against 15 barriers of small molecules on Ru, Rh, Ir and NiAl, derived from measurements (three are those of functionals that match molecular beams, one of them RPBE), the mean absolute error was 0.41 eV (46% of the mean size) in rev-vdW-DF2, 0.50 (55%) in r²SCAN+rVV10, 0.35 (39%) in optB88-vdW and 0.16 (18%) in RPBE. On average rev-vdW-DF2 put the 7 from the gas 0.56 eV (77%) too low, the 5 splittings on the surface 0.29 eV (31%) too low and the 3 recombinations 0.28 eV (22%) too high. In rev-vdW-DF2, 29 differences between them of over 0.2 eV (0.87 on average) were 58% off, and 86% had the right sign. So rev-vdW-DF2 missed our pass mark (0.2 eV and 25%, with differences under 50% off and 85% right in sign). RPBE met it. Trends between faces are barely tested. No measured case had a halogen, a precursor or a large ligand, or was on Mo or a silicide.", "In all 26 whole reactions that were checked against tabulated enthalpies (of metal halides, carbonyls and RuO₄), all four methods put the way from the gaseous precursor to the film too far uphill, by a mean 1.6 to 1.9 eV a molecule (47% to 57% of the mean size). Their spread doesn't show this error, and how it's shared among the steps is unknown.", "A random 162 steps were searched again on PET-MAD alone, about three times as hard and from another seed. In rev-vdW-DF2 its top was over 0.1 eV lower (about 14% of a typical barrier) in 24, and that much higher in 11. Only 10 of the lower ones were converged saddles that lead to the products, and those were at most 0.5 eV lower.", "As a test of the program alone, VASP made r²SCAN+rVV10 single points on the same structures for 1099 steps of smaller fragments without spin. Its barriers differed from our DFT code's by a mean 0.004 eV (0.6% of their mean size), and by at most 0.03."], "outcome": "The top is a saddle that was converged on DFT's forces, with a negative curvature along its mode. DFT relaxations from its two sides gave the structures before and after it. Those could stop at 0.05 eV/Å, so either may be a shelf and no true minimum.", "top_above_the_reactants_eV": {"rev-vdW-DF2": 0.07, "r²SCAN+rVV10": 0.09, "optB88-vdW": 0.08, "RPBE": 0.09, "range": "0.02 eV, of values near zero (0.02 eV without RPBE)"}, "top_above_the_free_molecule_eV": {"rev-vdW-DF2": -2.01, "r²SCAN+rVV10": -2.06, "optB88-vdW": -2.03, "RPBE": -0.99, "range": "1.07 eV, 60% of their mean size (0.05 eV without RPBE)", "signs": "agree"}, "reaction_energy_eV": {"rev-vdW-DF2": -0.15, "r²SCAN+rVV10": -0.18, "optB88-vdW": -0.13, "RPBE": -0.19, "range": "0.06 eV, 37% of their mean size (0.05 eV without RPBE)", "signs": "agree"}, "rates": {"about": "By transition-state theory, at kT/h over the highest in free energy of the top and the two sides, with no tunnelling, diffusion or count of equivalent paths. Where two fragments meet, a constant is per site, and is to be multiplied by both coverages. The adsorbate's atoms vibrate harmonically on a rigid slab, with imaginary modes and those under 50 cm⁻¹ raised to that, which understates the entropy of what is loosely bound.", "°C": [200, 300, 400], "forward": {"rev-vdW-DF2_zero_point_change_to_the_top_eV": -0.01, "rev-vdW-DF2_prefactor_over_the_top_at_300_°C_per_s": "5.6e+12", "log10_rate_constant_per_s": {"rev-vdW-DF2": [12.1, 12.2, 12.3], "r²SCAN+rVV10": [11.9, 12.1, 12.2], "optB88-vdW": [12.0, 12.1, 12.2], "RPBE": [11.9, 12.0, 12.2], "range": [0.2, 0.2, 0.1], "range_without_RPBE": [0.2, 0.1, 0.1]}}, "backward": {"rev-vdW-DF2_zero_point_change_to_the_top_eV": -0.01, "rev-vdW-DF2_prefactor_over_the_top_at_300_°C_per_s": "3.3e+12", "log10_rate_constant_per_s": {"rev-vdW-DF2": [10.2, 10.6, 10.9], "r²SCAN+rVV10": [9.7, 10.2, 10.6], "optB88-vdW": [10.3, 10.7, 11.0], "RPBE": [9.6, 10.1, 10.5], "range": [0.7, 0.6, 0.5], "range_without_RPBE": [0.6, 0.5, 0.4]}}, "from_the_gas": {"about": "Of an ideal gas that is trapped at every collision, and then either leaves or takes this step, on 15 sites a nm².", "collisions_per_site_and_s_at_10_Pa": [5600.0, 5100.0, 4700.0], "log10_chance_per_collision": {"rev-vdW-DF2": [0.0, 0.0, 0.0], "r²SCAN+rVV10": [0.0, 0.0, 0.0], "optB88-vdW": [0.0, 0.0, 0.0], "RPBE": [0.0, 0.0, 0.0], "range": [0.0, 0.0, 0.0], "range_without_RPBE": [0.0, 0.0, 0.0]}}}, "in_rev-vdW-DF2": {"apart": {"Al(CH3)ClI*": "Al to 2 Al and 1 Sc; Cl to 1 Sc; I to 1 Al and 1 Sc", "Al(CH3)Cl*": "Al to 2 Al and 1 Sc; Cl to 1 Sc", "I*": "I to 2 Al and 1 Sc"}, "along_the_path": {"before": {"eV_against_the_top_on_the_structures_mesh": -0.08, "parting_Al1–I7_Å": 2.86, "bonded": "Al to 2 Al and 1 Sc; Cl to 1 Sc; I to 1 Al and 1 Sc"}, "top": {"eV_against_the_top_on_the_structures_mesh": 0.0, "parting_Al1–I7_Å": 3.42, "bonded": "Al to 1 Al and 1 Sc; Cl to 1 Sc; I to 2 Al and 1 Sc"}, "after": {"eV_against_the_top_on_the_structures_mesh": -0.22, "parting_Al1–I7_Å": 4.59, "bonded": "Al to 2 Al and 1 Sc; Cl to 1 Sc; I to 2 Al and 1 Sc"}}, "at_the_top": {"bonds_to_the_slab_Å": {"Al1–Al(s)": [2.57], "Al1–Sc(s)": [3.0], "Cl6–Sc(s)": [2.68], "I7–Sc(s)": [2.97], "I7–Al(s)": [3.07, 3.09]}, "own_bonds_Å": {"Al1–C2": 1.96, "C2–H3": 1.1, "C2–H4": 1.1, "C2–H5": 1.1, "Al1–Cl6": 2.23}, "bader_charge_e": -1.05, "bader_charges_e": {"Al1": 1.1, "C2": -0.72, "H3": 0.01, "H4": 0.01, "H5": 0.01, "Cl6": -0.84, "I7": -0.63}, "work_function_eV": {"clean": 4.43, "with_it": 4.46}, "d_band_centre_of_the_bonded_atoms_when_clean_eV": 1.95, "largest_move_of_a_slab_atom_Å": 0.16, "wavenumbers_cm-1": "72i 25 44 55 66 76 85 108 111 153 219 372 626 636 672 1166 1391 1396 2936 3015 3023", "structure_Å": "Al1 0.00 0.00 2.22; C2 -0.89 -0.58 3.86; H3 -1.50 0.25 4.26; H4 -0.15 -0.86 4.63; H5 -1.55 -1.44 3.68; Cl6 1.23 1.82 2.60; I7 2.40 -2.44 2.39; Sc(s) 0.94 1.71 -0.06; Al(s) -0.52 -0.86 -0.14; Sc(s) 3.80 -3.30 -0.08; Al(s) 0.84 -3.40 -0.11; Al(s) 2.44 -0.72 -0.15"}}, "notes": ["No barrier was sought between the gas and its adsorbed state."], "run_times": ["a search for a fragment's poses with the learned potential PET-MAD (71 atoms): 559 s on 16 vCPUs (AMD EPYC).", "a search for a step's saddles with the learned potential PET-MAD (71 atoms): 753 s on 16 vCPUs (AMD EPYC).", "rev-vdW-DF2 search for a saddle and its ends in our DFT code, with the learned potential PET-MAD choosing the steps, 2 runs (71 atoms): 345 to 1,004 s each on 16 vCPUs (AMD EPYC).", "rev-vdW-DF2 relaxation of a slab in our DFT code (64 atoms): 17 s on 16 vCPUs (AMD EPYC).", "rev-vdW-DF2 single point on a slab in our DFT code, with a search for lower electronic states, 3 runs (64 to 71 atoms): 14 to 214 s each on 16 vCPUs (AMD EPYC).", "r²SCAN+rVV10 single point on a slab in our DFT code, with a search for lower electronic states, 2 runs (64 to 71 atoms): 59 to 103 s each on 16 vCPUs (AMD EPYC).", "optB88-vdW single point on a slab in our DFT code, with a search for lower electronic states, 2 runs (64 to 71 atoms): 23 to 51 s each on 16 vCPUs (AMD EPYC).", "RPBE single point on a slab in our DFT code, with a search for lower electronic states, 2 runs (64 to 71 atoms): 12 to 29 s each on 16 vCPUs (AMD EPYC).", "searches for saddles and their ends with a learned potential, and not DFT (71 atoms): 18 s on one shared H100.", "rev-vdW-DF2 force constants of an adsorbate by finite differences in our DFT code, 2 runs (71 atoms): 208 to 278 s each on 16 vCPUs (AMD EPYC)."]}